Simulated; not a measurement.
{"formula": "Li2ScReN4", "space_group": "I2_12_12_1", "property": "band gap", "method": {"name": "HSE06, without phonons or spin–orbit coupling, but for the values that name the coupling", "program": "dft", "known_error": "In our tests on 150 semiconductors to which it gave 1 to 4 eV, HSE06 missed the measured gap by 0.3 eV on average, and was up to about 1 eV too narrow in ionic ones."}, "notes": ["HSE06's band edges were sought on its k-mesh, at points where the ground state's bands lie at or near their edges, and where its own levels pointed to a narrower gap. So a place that symmetry doesn't fix is usually taken from those bands, and is only rough.", "The change that spin–orbit coupling makes to the gap is from HSE06 made self-consistent with it.", "Coordinates of k are in the reciprocal axes of the conventional cell."], "structure": {"cell": {"a": 6.732, "b": 7.651, "c": 8.055}, "sites": [["Li", "4b", 0.25, 0.0698, 0], ["Li", "4c", 0, 0.25, 0.3212], ["Sc", "4c", 0, 0.25, 0.6903], ["Re", "4b", 0.25, 0.4191, 0], ["N", "8d", 0.024, 0.4513, 0.5166], ["N", "8d", 0.2396, 0.2719, 0.1744]], "relaxed_in": "r²SCAN", "starting_structure": "a calculated one from the Alexandria database"}, "values": {"band_gap_eV": 3.17, "gap_type": "indirect", "valence_top_at": "Γ", "conduction_bottom_at": "near k = (0, 0.67, 0)", "least_direct_gap_eV": 3.33, "least_direct_gap_at": "Γ", "band_gap_with_spin_orbit_eV": 3.12, "least_direct_gap_with_spin_orbit_eV": 3.32}, "ground_state": {"method": "r²SCAN", "program": "dft", "energy_above_hull_meV_per_atom": 112, "band_gap_eV": 2.48, "band_gap_with_spin_orbit_eV": 2.43, "magnetic_order": "none"}, "run_times": {"this_property": ["HSE06 single point with band energies (16 atoms, 45 k-points, bands at 5 k-points): 25 s on 16 vCPUs (Intel Xeon).", "HSE06 single point (16 atoms, 3×3×3 k-mesh): 9 s on 16 vCPUs (Intel Xeon).", "HSE06+SOC single point (16 atoms, 3×3×3 k-mesh): 77 s on 16 vCPUs (Intel Xeon).", "Together these used 30 vCPU-minutes."]}}